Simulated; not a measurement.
{"formula": "MnPt2Cu", "space_group": "I4/mmm", "property": "magnetic moments under pressure", "method": {"name": "r²SCAN, from cells of slightly less and more volume with the shape and atoms relaxed, at 0 K", "program": "dft", "known_error": "In our tests of r²SCAN on three strongly magnetic metals, the net moment's fall with pressure was within 12% of the measured one in two of them, but three times too small in YFe₂, and in 29 crystals whose d ln m/d ln V was 1 or more, another meta-GGA found no magnetic order in half, and typically differed by a factor of two in the rest."}, "notes": ["The values leave out spin–orbit coupling.", "The remaining notes are on the crystal's structure and ground state.", "A non-collinear magnetic order, of which none was calculated, may be lower.", "r²SCAN can give a metal moments that are too large, or that the real one lacks, and can choose the wrong order."], "structure": {"cell": {"a": 3.929, "c": 7.295}, "sites": [["Mn", "2a", 0, 0, 0], ["Pt", "4d", 0, 0.5, 0.25], ["Cu", "2b", 0, 0, 0.5]], "relaxed_in": "r²SCAN", "starting_structure": "a calculated one from the Alexandria database"}, "values": {"log_moment_slope_with_log_volume": 0.48, "hydrostatic_bulk_modulus_GPa": 192}, "ground_state": {"method": "r²SCAN", "program": "dft", "energy_above_hull_meV_per_atom": 0, "magnetic_order": "antiferromagnetic"}, "notes_on_the_results": {"notes": ["With 2% less and more volume (steps of 0.02 in ln V), and the shape and atoms relaxed, in the same magnetic order, the pressure changes by +4.04 and −3.65 GPa, which is a bulk modulus of 192 GPa. Each 1% of volume changes a by 0.30% and c by 0.41%.", "The integral of the spin density's size, which is 1.12 μB per atom, changes by −0.99% when squeezed and by +0.94% when stretched, so d ln m/d ln V is 0.48."]}, "run_times": {"this_property": ["r²SCAN relaxation in a fixed cell, 7 runs (8 atoms, 800 k-points, spin-polarised): from 25 s (1 step) to 69 s (3 steps) on 16 vCPUs (Intel Xeon), summing to 4.5 min."]}}